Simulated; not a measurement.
{"formula": "BeSiN2", "space_group": "Pna2_1", "property": "vacancy", "of": {"defect": "Si vacancy", "charge": 0}, "method": {"name": "r²SCAN supercell, relaxed in a fixed cell", "program": "dft", "known_error": "In 25 pure metals the vacancy's energy was 0.3 eV from the measured one on average and up to 1.1 eV off, and five vacancies other than O's in compounds with a gap were 0.2 to 1.1 eV too low; no alloy or metallic compound was checked, and of magnetic compounds only two oxides, whose O vacancies were 0.3 and 0.9 eV too high."}, "notes": ["It is in a supercell of 128 atoms that repeats every 11.0 Å.", "In the compound the chemical potential of Si is at most its element's, and wherever it is lower, the vacancy costs less by as much.", "Only the neutral defect was calculated, though in a crystal with a gap a charged one may cost less.", "The remaining notes are on the crystal's structure and ground state.", "The gap in r²SCAN is typically 20 to 30% too narrow, by our tests."], "caution": "Some of these results are doubtful; see the notes after them.", "values": {"formation_energy_with_its_atom_put_in_its_element_eV": 10.7, "the_same_with_no_atom_moved_eV": 11.81, "element_as": "Si (space group Fd-3m)", "change_of_net_moment_muB": 0.0}, "structure": {"cell": {"a": 4.971, "b": 5.741, "c": 4.673}, "sites": [["Be", "4a", 0.083, 0.1253, 0], ["Si", "4a", 0.0851, 0.6251, -0.0003], ["N", "4a", 0.0847, 0.1281, 0.3795], ["N", "4a", 0.0791, 0.6221, 0.374]], "relaxed_in": "r²SCAN", "starting_structure": "a measured one from the Crystallography Open Database"}, "ground_state": {"method": "r²SCAN", "program": "dft", "energy_above_hull_meV_per_atom": 0, "magnetic_order": "none"}, "notes_on_the_results": {"notes": ["Relaxing moves the nearest atoms: 4 N by 0.22 Å outwards.", "Some of its spins oppose each other, with up to 0.5 μB on one atom. The crystal's gap in r²SCAN is 5.80 eV, and the vacancy leaves 2.0 empty states in it, about 1.6 eV above the valence band, and 2.0 empty states in it, about 2.2 eV above the valence band.", "Many real oxides, nitrides and halides trap a hole on one or two anions beside a cation's vacancy, and a functional without exact exchange tends to spread it. So such a vacancy's empty levels may lie much deeper in the gap, and nothing here shows that it is a shallow acceptor.", "A learned potential (PET-OMat) gave DFT its first guess. It also pushed the atoms around this vacancy to look for other minima, and the lowest that it reached in that way led DFT to a higher form. Six further starting structures for DFT had a new bond or two between the vacancy's anions. Those gave no clearly lower form. Also relaxed: the same site from a starting structure with bonded anions, 0.63 eV higher (its largest move is N's 1.46 Å, its shortest new contact is N–N at 1.53 Å and its highest filled level lies about 1.8 eV above the valence band); the same site from a pushed guess, 0.70 eV higher (its largest move is N's 0.79 Å, its shortest new contact is N–N at 1.40 Å and its highest filled level lies about 1.5 eV above the valence band); the same site from a starting structure with bonded anions, 1.40 eV higher (its largest move is N's 1.34 Å, its shortest new contact is N–N at 1.57 Å and its highest filled level lies about 1.9 eV above the valence band)."]}, "run_times": {"this_property": ["The learned potential PET-OMat, relaxations of a supercell with a vacancy (127 atoms, 1 defect position): 61 s on 16 vCPUs (Intel Xeon).", "r²SCAN relaxation in a fixed cell, 19 runs (9 k-points): from 35 s (128 atoms, 4 steps) to 2.7 min (127 atoms, spin-polarised, 10 steps) on 16 vCPUs (AMD EPYC), summing to 28 min.", "r²SCAN single point, 28 runs (127 atoms, spin-polarised): from 42 s to 1.8 min (both of those: 9 k-points) on 16 vCPUs (AMD EPYC), summing to 28 min.", "r²SCAN single point, 2 runs (16 atoms): 7 s (72 k-points) and 10 s (128 k-points) on 4 vCPUs (AMD EPYC).", "Together these used 15 vCPU-hours.", "Its runs, timed or not, include those on the perfect crystal, but not any shared ones behind its element's energy."]}}